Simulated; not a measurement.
{"formula": "Fe3SnGe2", "space_group": "P6/mmm", "property": "magnetic ground state among collinear orders", "method": {"name": "r²SCAN", "program": "dft", "known_error": "On metals of V to Ni other than oxides and halides in our tests, it told rightly whether a magnet has a net moment or is an antiferromagnet in 82 of 96, made strong magnets' net moments 14% too large on average, and gave moments to 13 of 22 that have no magnetic order. Its competing phases and elements may have used one too. Put on one zero, their energies agreed within 0.13 meV per atom in nine of ten, but about one magnetic run in fifty ended in another state."}, "notes": ["The moments are spins alone, and a site's is that within a sphere whose radius is about 0.4 of its atom's shortest bond.", "The values with spin–orbit coupling rest on a further run, with no atom moved and the spins started along c. All the others leave it out.", "r²SCAN puts the magnetic metals Cr, Fe and Co too low in energy beside many of their compounds, so one that has been made can seem unstable, most of all where that element is among its competing phases. r²SCAN puts grey tin, the reference for Sn, about 0.1 eV per atom too far below white tin, the metal (against the real difference in Mehl et al., arXiv:2010.07168). So a metal's formation energy can be about 0.1 eV too high for each Sn atom, as our fit to measured intermetallics also finds, with a wide scatter. That changes its energy above the hull only where elemental Sn is a competing phase.", "r²SCAN can give a metal moments that are too large, or that the real one lacks, and can choose the wrong order."], "caution": "Some of these results are doubtful; see the notes after them.", "values": {"magnetic_order": "antiferromagnetic", "kind_of_order_is_decided_in_this_method": true, "net_moment_μB_per_formula_unit": 0.0, "site_moments_μB": {"Fe": [2.42, -2.42], "Sn": [0.1, -0.1]}, "with_spin_orbit": {"sizes_of_spin_moments_μB": {"Fe": 2.42}}, "without_it_on_the_same_k_points": {"sizes_of_spin_moments_μB": {"Fe": 2.42}}, "list_of_orders": [{"order": "the ground state's order (spins opposed in none of the Fe–Fe pairs at 2.60 Å, all at 4.04 Å and none at 4.50 Å)", "energy_meV_per_magnetic_atom": -12.2}, {"order": "parallel spins", "energy_meV_per_magnetic_atom": 0}, {"order": "spins opposed in 1/3 of the Fe–Fe pairs at 2.60 Å, all at 4.04 Å and 2/3 at 4.50 Å", "energy_meV_per_magnetic_atom": 76}, {"order": "spins opposed in 2/3 of the Fe–Fe pairs at 2.60 Å, all at 4.04 Å and 2/3 at 4.50 Å", "energy_meV_per_magnetic_atom": 80}]}, "structure": {"cell": {"a": 5.203, "c": 4.011}, "sites": [["Fe", "3f", 0.5, 0, 0], ["Sn", "1a", 0, 0, 0], ["Ge", "2d", "1/3", "2/3", 0.5]], "relaxed_in": "r²SCAN", "starting_structure": "a calculated one from the Open Quantum Materials Database"}, "ground_state": {"method": "r²SCAN", "program": "dft", "energy_above_hull_meV_per_atom": 95}, "notes_on_the_results": {"notes": ["By their coarse meshes of k-points, the list's energies can be several meV off.", "Spins are parallel out to 2.60 Å, and opposed in all of the Fe–Fe pairs at 4.01 Å and in none at 4.51 Å. The spins form alternating (001) layers, 4.0 Å apart.", "This is the lowest state found from nine collinear starts. The list's distances and energies, per Fe, are from rougher runs with fewer k-points, on the structure relaxed from parallel spins. With the two compared states relaxed and with the full k-points, this state lies 14.1 meV per Fe below parallel spins. The list leaves out further states, from +120 up."]}}